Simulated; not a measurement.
{"material": "amorphous Si₇₈K₂₂ oxide", "family": "silicate glasses and oxynitrides", "design": {"base": "Si", "second": "K", "second_percent": 22, "third": null, "third_percent": 0, "fourth": null, "fourth_percent": 0, "nitrogen": 0}, "nominal_atomic_percent": {"K": 8.24, "O": 62.55, "Si": 29.21}, "method": "One cell of this glass, which learned potentials quenched from the melt and DFT then relaxed. One cell's values scatter about the glass's. Springs kept the hot anions from pairing. So fast a quench leaves more disorder than a real glass has, and the composition may really crystallise or unmix. VASP then calculated the cells in r²SCAN+rVV10 at one k-point, without spin. A cell counts as relaxed if no force is over 0.15 eV/Å. A learned potential proposes how the ions follow a strain or a field, and directions in which it slides are pinned. That can leave one cell's modulus a fifth too high. The moduli are Voigt's averages, an upper bound. Neighbours are counted within 1.32 times the cation's usual distance to its three nearest anions, and their means are over the cations. The mean bond length averages each kind of bond's median. The formation energy is from the elements' crystals and molecules, whose runs had their own cutoff and k-meshes, with no correction. The electrons' responses are plain r²SCAN's. The spectrum is of independent electrons on a finer mesh, with the empty bands raised by HSE06's shift. Tauc's line is fitted where α is 30,000 to 200,000 per cm, and no gap is given where it ends well below the cells' lowest transitions. The index is at 633 nm, from ε∞ in a finite field, with that spectrum's dispersion.", "check_against_measurements": {"summary": "Against measurements on dense films and bulk glasses of oxides and oxynitrides, this method's mean error, and its root-mean-square error in a change, were: density 1% low and 5% (45 cases); Young's modulus 18% low and 21% (29 cases); index 1% high and 3% (34 cases); dielectric constant κ 3% low and 37% (76 cases); Tauc gap 13% low and 23% (31 cases, and 1 with no value). Over amorphous materials of all sorts, they were 1% high and 2% for 50 bond lengths, and 1% high and 13% for 53 coordination numbers. No formation energy or thermal conductivity was compared.", "properties": {"density": {"bar": "met", "least_change_taken_as_resolved": "12%"}, "Young's modulus": {"bar": "missed, with an error in a change of 21% (23% among films), against a bar of 11% and 64% for predicting no change", "least_change_taken_as_resolved": "26%"}, "refractive index": {"bar": "missed, with an error in a change of 4.1% among films, against a bar of 3.5% and 19% for predicting no change", "least_change_taken_as_resolved": "7%"}, "dielectric constant κ": {"bar": "missed, with an error in a change of 37% (45% among films), against a bar of 15% and 90% for predicting no change", "least_change_taken_as_resolved": "45%"}, "Tauc gap": {"bar": "missed, with an error in a change of 23%, against a bar of 9% and 39% for predicting no change", "least_change_taken_as_resolved": "26%"}, "mean bond length": {"bar": "missed, with an error in a change of 2.7% among films, against a bar of 2% and 22% for predicting no change", "least_change_taken_as_resolved": "4%"}, "mean coordination number": {"bar": "missed, with an error in a change of 13% (15% among films), against a bar of 10% and 69% for predicting no change", "least_change_taken_as_resolved": "17%"}}}, "atoms_in_the_cell": {"K": 8, "O": 62, "Si": 29}, "density_g_per_cm3": 2.267, "youngs_modulus_gpa": 38.423, "mean_coordination": 4.514, "mean_bond_length_angstrom": 1.999, "formation_energy_ev_per_atom": -2.9, "static_dielectric_constant": 4.974, "refractive_index": 1.473, "tauc_gap_ev": 6.718, "bulk_modulus_gpa": 20.118, "shear_modulus_gpa": 16.258, "electronic_dielectric_constant": 2.145, "hse06_gap_between_levels_at_gamma_ev": 5.521, "failures": [], "structure_from_the_learned_potential": {"cubic_cell_side_angstrom": 11.782, "positions_angstrom": {"K": [[10.216, 4.371, 11.309], [1.061, 10.224, 8.422], [10.788, 1.668, 8.949], [1.487, 6.934, 10.443], [4.978, 5.962, 10.292], [3.849, 7.454, 6.42], [0.507, 0.391, 0.178], [10.273, 9.18, 0.221]], "O": [[5.614, 8.631, 9.217], [7.148, 8.073, 7.225], [7.201, 1.529, 10.381], [8.262, 2.463, 4.602], [7.759, 11.732, 0.606], [6.913, 1.285, 6.635], [2.013, 0.546, 9.935], [10.542, 3.497, 3.6], [11.158, 6.654, 0.488], [6.405, 10.553, 7.549], [1.053, 9.771, 0.982], [1.686, 9.005, 3.523], [10.567, 10.63, 9.582], [1.859, 2.917, 7.851], [4.579, 1.56, 9.768], [3.331, 0.678, 7.656], [6.255, 4.849, 1.503], [2.992, 8.501, 8.71], [6.017, 9.731, 0.859], [9.698, 1.624, 11.446], [11.674, 8.698, 5.449], [7.55, 2.564, 0.98], [5.679, 0.059, 2.33], [4.178, 10.802, 9.549], [5.036, 2.573, 1.884], [2.044, 5.427, 7.102], [5.407, 6.452, 3.612], [5.724, 1.774, 4.305], [9.97, 9.307, 7.303], [1.751, 7.252, 1.559], [1.537, 6.871, 5.088], [3.391, 1.026, 3.2], [6.361, 3.673, 6.02], [10.721, 11.068, 5.52], [0.486, 4.983, 2.247], [5.319, 7.216, 0.991], [7.496, 6.354, 5.349], [4.146, 4.067, 7.386], [2.793, 4.861, 9.585], [3.998, 8.663, 11.137], [11.297, 5.979, 6.682], [8.166, 9.479, 9.209], [8.857, 6.07, 7.62], [7.623, 11.056, 5.29], [3.612, 9.126, 1.86], [0.815, 0.686, 6.843], [7.51, 6.935, 2.637], [9.202, 9.102, 4.686], [7.801, 10.313, 2.752], [5.627, 3.46, 11.219], [1.367, 2.728, 3.115], [6.288, 3.344, 8.712], [8.797, 11.571, 7.718], [10.521, 4.267, 8.665], [11.483, 7.295, 3.164], [2.595, 2.035, 5.466], [0.769, 4.423, 4.942], [0.906, 0.481, 4.233], [10.675, 1.815, 5.537], [6.2, 5.709, 7.585], [6.625, 8.711, 4.464], [9.598, 4.11, 6.099]], "Si": [[0.69, 7.982, 4.252], [6.071, 6.316, 2.09], [7.442, 11.568, 6.823], [6.804, 10.932, 1.616], [10.123, 5.033, 7.368], [2.097, 1.577, 3.993], [3.447, 0.469, 9.316], [6.834, 2.284, 5.354], [7.806, 9.821, 4.286], [9.76, 3.012, 4.951], [11.669, 0.56, 5.499], [4.959, 1.357, 2.948], [4.094, 9.196, 9.583], [9.455, 10.277, 8.552], [0.925, 5.649, 5.982], [1.972, 8.883, 1.886], [0.335, 3.945, 3.458], [4.73, 8.748, 0.785], [10.35, 9.522, 5.756], [6.827, 9.195, 8.347], [6.132, 3.328, 0.974], [2.196, 1.6, 6.987], [8.178, 1.409, 11.719], [5.906, 2.407, 9.983], [5.731, 4.141, 7.428], [6.83, 7.141, 4.13], [2.686, 4.314, 8.133], [0.261, 6.551, 1.778], [7.485, 6.523, 6.968]]}}, "structure_relaxed_by_dft": {"cubic_cell_side_angstrom": 11.579, "positions_angstrom": {"K": [[9.866, 4.393, 11.444], [0.939, 10.227, 8.689], [11.006, 1.832, 9.114], [0.593, 6.645, 9.653], [4.437, 5.714, 10.322], [3.893, 7.607, 6.261], [0.963, 0.864, 0.545], [10.117, 9.511, 0.393]], "O": [[5.297, 8.369, 8.872], [7.041, 7.948, 7.054], [7.513, 1.438, 10.191], [8.02, 2.659, 4.555], [7.759, 11.487, 0.682], [6.441, 1.211, 6.19], [2.194, 0.909, 9.848], [10.318, 3.608, 3.541], [10.844, 6.771, 0.508], [6.043, 10.342, 7.258], [1.115, 9.911, 1.006], [1.642, 9.034, 3.53], [10.13, 10.785, 9.489], [1.813, 2.861, 7.594], [4.953, 1.232, 9.42], [3.312, 0.634, 7.471], [5.769, 4.544, 1.435], [2.648, 8.226, 8.597], [5.977, 9.488, 0.709], [9.829, 1.61, 0.04], [11.523, 8.54, 5.537], [7.493, 2.529, 0.982], [5.674, 11.422, 2.428], [3.87, 10.496, 9.39], [4.876, 2.089, 1.307], [2.423, 5.249, 6.813], [5.24, 6.104, 3.654], [5.539, 2.044, 3.836], [9.774, 9.263, 7.333], [1.698, 7.317, 1.551], [1.67, 6.832, 4.995], [3.262, 0.902, 2.955], [5.892, 3.677, 5.834], [10.418, 10.847, 5.338], [0.475, 5.004, 2.121], [5.145, 7.021, 1.082], [7.456, 6.068, 5.317], [4.247, 3.908, 7.962], [2.253, 4.761, 9.486], [3.879, 8.391, 10.962], [11.418, 5.83, 6.757], [7.79, 9.476, 9.062], [8.93, 6.162, 7.518], [7.386, 10.755, 5.043], [3.61, 9.099, 1.874], [0.772, 0.621, 6.665], [7.338, 6.435, 2.587], [9.027, 8.744, 4.754], [7.791, 9.834, 2.624], [5.773, 3.338, 10.742], [1.299, 2.693, 2.944], [6.645, 3.016, 8.304], [8.392, 11.468, 7.455], [10.409, 4.347, 8.761], [11.283, 7.248, 3.199], [2.587, 1.931, 5.258], [0.861, 4.391, 4.795], [0.814, 0.443, 4.053], [10.426, 1.793, 5.347], [6.292, 5.536, 7.616], [6.488, 8.337, 4.324], [9.563, 4.085, 6.133]], "Si": [[0.724, 7.937, 4.258], [5.814, 5.985, 2.099], [7.075, 11.36, 6.515], [6.782, 10.593, 1.584], [10.112, 5.013, 7.378], [2.022, 1.508, 3.802], [3.525, 0.486, 9.128], [6.506, 2.385, 5.079], [7.68, 9.44, 4.187], [9.558, 3.074, 4.892], [11.389, 0.521, 5.335], [4.835, 1.197, 2.66], [3.814, 8.893, 9.409], [9.083, 10.309, 8.437], [1.16, 5.556, 5.869], [1.96, 8.932, 1.891], [0.328, 3.962, 3.331], [4.645, 8.558, 0.782], [10.153, 9.321, 5.774], [6.538, 9.052, 8.132], [6.003, 3.105, 0.752], [2.165, 1.52, 6.782], [8.288, 1.352, 0.072], [6.205, 2.194, 9.627], [5.741, 4.012, 7.407], [6.714, 6.748, 4.086], [2.626, 4.205, 8.085], [0.221, 6.606, 1.74], [7.482, 6.409, 6.913]]}}, "run_times": ["melt and quench on the learned potential PET-MAD-S 1.6 (with VASP's single points, to correct its pressure), 6 runs (99 atoms): 6,465 to 7,270 s each on 4 vCPUs (AMD EPYC).", "r²SCAN+rVV10 relaxation in VASP, 6 runs (99 atoms): 261 to 1,475 s each on 16 vCPUs (AMD EPYC, Intel Xeon).", "r²SCAN response to a field in VASP, 4 runs (99 atoms): 767 to 1,570 s each on 16 vCPUs (AMD EPYC, Intel Xeon).", "r²SCAN+rVV10 force constants in VASP, 4 runs (99 atoms): 610 to 938 s each on 16 vCPUs (AMD EPYC, Intel Xeon).", "r²SCAN+rVV10 elastic constants in VASP, 6 runs (99 atoms): 670 to 1,034 s each on 16 vCPUs (AMD EPYC, Intel Xeon).", "HSE06 levels in VASP, 4 runs (99 atoms): 135 to 214 s each on 16 vCPUs (AMD EPYC, Intel Xeon).", "r²SCAN optical spectrum in VASP, 4 runs (99 atoms): 458 to 959 s each on 16 vCPUs (AMD EPYC, Intel Xeon).", "r²SCAN response to a field in VASP (again, by damped steps, as the Born charges had missed their sum rule) (99 atoms): 2,000 s on 16 vCPUs (Intel Xeon)."]}